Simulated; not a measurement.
{"formula": "Sr3LaNb3O12", "space_group": "R3", "property": "phonon spectrum", "method": {"name": "harmonic phonons by finite displacements in r²SCAN", "program": "The DFT code for the forces and phonopy 4.13 for the interpolation, with our own scripts for the force constants and sums", "known_error": "In our tests of r²SCAN on insulators without moments, the highest optical frequency at Γ, without any longitudinal shift, was typically 1.3% from the measured one (91 crystals) and the entropy at 298 K 1.2% (62), with nine in ten within about 6 and 4%, but one soft polar mode was 30% too low."}, "notes": ["The force constants are from frozen waves at 4 distinct wavevectors, on a superlattice that is at least 11 Å across.", "The LO–TO splitting is from Born charges and ε∞ found by perturbation theory with r²SCAN.", "The optical frequencies at Γ are without the shift of the longitudinal modes.", "The sums over the modes are given whether or not the crystal survives to each temperature, and leave out anharmonicity and thermal expansion.", "An instability between the calculated wavevectors could be missed, as could a weak one to a uniform strain.", "The Debye temperature is that of a Debye spectrum with the same mean frequency, and can lie far from the usual one, which rests on the sound waves.", "The dispersion's lines are in the reciprocal axes of the conventional cell, and run from Γ up to the wave that doubles the primitive cell. A point with * is interpolated, which is least sure for the lowest branches, and can make a real mode imaginary. At ζ = 0 the longitudinal modes have their shift for that direction.", "Wavevectors q are in the reciprocal axes of the conventional cell.", "The remaining notes are on the crystal's structure and ground state.", "In a wide-gap oxide of Ti, V, Nb, Ta, Mo or W, the gap in r²SCAN is typically 0 to 15% below the measured edge of absorption, by our tests."], "structure": {"cell": {"a": 5.673, "c": 27.304}, "sites": [["Sr", "3a", 0, 0, 0], ["Sr", "3a", 0, 0, 0.145], ["Sr", "3a", 0, 0, 0.4266], ["La", "3a", 0, 0, 0.5721], ["Nb", "3a", 0, 0, 0.287], ["Nb", "3a", 0, 0, 0.7101], ["Nb", "3a", 0, 0, 0.8619], ["O", "9b", 0.0002, 0.4361, 0.5783], ["O", "9b", 0.0019, 0.4358, 0.4064], ["O", "9b", 0.0042, 0.5666, 0.1663], ["O", "9b", 0.1161, 0.7796, 0.3236]], "relaxed_in": "r²SCAN", "starting_structure": "a calculated one from the Materials Project"}, "values": {"has_imaginary_modes": false, "highest_frequency_cm-1": 842, "optical_frequencies_at_gamma_cm-1": [78, 78, 85, 85, 100, 111, 123, 124, 124, 130, 133, 133, 162, 162, 183, 183, 191, 191, 192, 214, 214, 222, 244, 244, 249, 265, 281, 281, 282, 300, 308, 308, 337, 346, 346, 395, 397, 397, 412, 434, 434, 444, 541, 541, 561, 561, 578, 643, 643, 675, 675, 779, 811, 839], "highest_longitudinal_frequency_at_gamma_cm-1": 842, "frequencies_at_zone_boundary_cm-1": {"q = (1/2, 0, 1/2)": [34, 71, 79, 86, 89, 94, 97, 99, 106, 111, 131, 136, 141, 146, 156, 162, 170, 172, 177, 198, 202, 210, 221, 234, 243, 251, 260, 272, 275, 288, 294, 297, 308, 318, 325, 350, 358, 360, 379, 383, 398, 407, 416, 455, 489, 505, 534, 547, 563, 602, 651, 681, 726, 766, 789, 801, 830], "q = (0, 0, 3/2)": [46, 46, 68, 68, 75, 87, 87, 99, 107, 107, 120, 124, 132, 148, 148, 154, 154, 178, 178, 196, 196, 197, 214, 214, 227, 239, 253, 253, 272, 274, 274, 288, 302, 302, 333, 358, 358, 379, 390, 390, 406, 425, 436, 436, 443, 540, 540, 561, 561, 643, 643, 675, 675, 708, 787, 814, 841], "q = (0, 1/2, 1)": [52, 74, 78, 85, 94, 96, 98, 103, 109, 114, 116, 124, 129, 141, 155, 164, 172, 177, 190, 195, 203, 216, 217, 227, 243, 252, 253, 268, 270, 283, 301, 304, 309, 322, 330, 338, 353, 363, 378, 388, 398, 409, 428, 458, 486, 501, 535, 540, 562, 604, 650, 681, 722, 775, 781, 800, 829]}, "dispersion_cm-1": {"(ζ, 0, 0)": {"ζ = 0": [0, 0, 0, 78, 84, 85, 100, 103, 111, 123, 124, 126, 130, 133, 156, 162, 163, 183, 188, 191, 192, 193, 214, 222, 239, 244, 249, 264, 265, 281, 282, 300, 304, 308, 337, 344, 346, 392, 395, 397, 412, 424, 434, 440, 444, 541, 546, 561, 578, 601, 643, 657, 675, 779, 790, 811, 839], "ζ = 3/4*": [46, 55, 67, 81, 90, 98, 106, 107, 116, 121, 126, 128, 133, 143, 150, 155, 166, 170, 175, 187, 194, 203, 218, 231, 234, 244, 257, 262, 276, 282, 285, 298, 306, 313, 331, 350, 353, 364, 384, 392, 407, 412, 426, 448, 478, 519, 537, 555, 567, 610, 647, 678, 691, 770, 783, 809, 836], "ζ = 3/2": [52, 74, 78, 85, 94, 96, 98, 103, 109, 114, 116, 124, 129, 141, 155, 164, 172, 177, 190, 195, 203, 216, 217, 227, 243, 252, 253, 268, 270, 283, 301, 304, 309, 322, 330, 338, 353, 363, 378, 388, 398, 409, 428, 458, 486, 501, 535, 540, 562, 604, 650, 681, 722, 775, 781, 800, 829]}, "(ζ, ζ, 0)": {"ζ = 0": [0, 0, 0, 78, 84, 85, 100, 103, 111, 123, 124, 126, 130, 133, 156, 162, 163, 183, 188, 191, 192, 193, 214, 222, 239, 244, 249, 264, 265, 281, 282, 300, 304, 308, 337, 344, 346, 392, 395, 397, 412, 424, 434, 440, 444, 541, 546, 561, 578, 601, 643, 657, 675, 779, 790, 811, 839], "ζ = 1/3*": [62, 63, 74, 84, 89, 93, 99, 102, 111, 114, 115, 131, 141, 147, 154, 168, 173, 177, 196, 204, 210, 213, 216, 234, 240, 249, 263, 266, 273, 284, 298, 307, 308, 316, 328, 349, 354, 369, 371, 375, 398, 404, 420, 457, 492, 494, 532, 543, 562, 605, 651, 678, 746, 764, 780, 798, 828], "ζ = 1/2": [52, 74, 78, 85, 94, 96, 98, 103, 109, 114, 116, 124, 129, 141, 155, 164, 172, 177, 190, 195, 203, 216, 217, 227, 243, 252, 253, 268, 270, 283, 301, 304, 309, 322, 330, 338, 353, 363, 378, 388, 398, 409, 428, 458, 486, 501, 535, 540, 562, 604, 650, 681, 722, 775, 781, 800, 829]}, "(0, 0, ζ)": {"ζ = 0": [0, 0, 0, 78, 78, 85, 85, 100, 116, 124, 124, 125, 133, 133, 162, 162, 162, 183, 183, 191, 191, 192, 214, 214, 222, 244, 244, 252, 267, 281, 281, 282, 308, 308, 334, 346, 346, 378, 397, 397, 406, 423, 434, 434, 445, 541, 541, 561, 561, 643, 643, 675, 675, 709, 784, 816, 842], "ζ = 3/4*": [28, 29, 48, 74, 76, 85, 86, 100, 114, 114, 117, 125, 140, 142, 150, 158, 160, 180, 181, 194, 194, 195, 214, 215, 223, 246, 247, 249, 270, 277, 281, 285, 304, 305, 333, 351, 353, 379, 393, 395, 406, 424, 435, 435, 444, 540, 541, 561, 561, 643, 643, 675, 675, 709, 786, 815, 841], "ζ = 3/2": [46, 46, 68, 68, 75, 87, 87, 99, 107, 107, 120, 124, 132, 148, 148, 154, 154, 178, 178, 196, 196, 197, 214, 214, 227, 239, 253, 253, 272, 274, 274, 288, 302, 302, 333, 358, 358, 379, 390, 390, 406, 425, 436, 436, 443, 540, 540, 561, 561, 643, 643, 675, 675, 708, 787, 814, 841]}}, "density_of_states": {"bin_width_cm-1": 50, "percent_of_modes": [1, 11, 13, 11, 9, 10, 8, 8, 5, 3, 4, 2, 3, 3, 1, 4, 3]}, "mean_frequency_cm-1": 323, "mean_frequency_by_element_cm-1": {"Sr": 131, "La": 121, "Nb": 259, "O": 404}, "debye_temperature_of_the_mean_frequency_K": 620, "widest_gap_cm-1": 23, "branch_groups": [{"branches": 49, "range_cm-1": [0, 578], "kinetic_energy_percent": {"O": 59, "Sr": 18, "Nb": 17}}, {"branches": 6, "range_cm-1": [601, 790], "kinetic_energy_percent": {"O": 87, "Nb": 12}}, {"branches": 1, "range_cm-1": [798, 816], "kinetic_energy_percent": {"O": 97}}, {"branches": 1, "range_cm-1": [828, 842], "kinetic_energy_percent": {"O": 96}}], "zero_point_energy_meV_per_atom": 60.1, "vibrational_free_energy_meV_per_atom": {"50 K": 60, "100 K": 58, "200 K": 46, "298 K": 27, "600 K": -70, "1000 K": -255}, "vibrational_entropy_J_per_K_mol_atoms": {"50 K": 1.8, "100 K": 6.4, "200 K": 15.4, "298 K": 22.7, "600 K": 38.0, "1000 K": 50.2}, "isochoric_heat_capacity_J_per_K_mol_atoms": {"50 K": 4.0, "100 K": 9.6, "200 K": 16.4, "298 K": 19.8, "600 K": 23.3, "1000 K": 24.3}, "isochoric_specific_heat_at_298_K_J_per_g_K": 0.432, "mean_on_site_force_constant_N_per_m": {"Sr": 109, "La": 164, "Nb": 526, "O": 193}, "rms_displacement_along_one_axis_at_298_K_Å": {"Sr": 0.092, "La": 0.08, "Nb": 0.062, "O": 0.099}, "rms_displacement_along_one_axis_at_0_K_Å": {"Sr": 0.042, "La": 0.035, "Nb": 0.032, "O": 0.061}, "rms_displacement_by_axis_at_298_K_Å": {"Sr": {"c": 0.098, "perpendicular to c": 0.089}, "La": {"c": 0.085, "perpendicular to c": 0.077}, "Nb": {"c": 0.062, "perpendicular to c": 0.063}, "O": {"c": 0.104, "perpendicular to c": 0.097}}}, "ground_state": {"method": "r²SCAN", "program": "dft", "energy_above_hull_meV_per_atom": 5, "magnetic_order": "none"}, "notes_on_the_results": {"notes": ["The zone's boundary is listed only where a wave doubles the cell. The softest mode there has 50% of its kinetic energy on Sr and 40% on O. O moves furthest."]}, "run_times": {"this_property": ["r²SCAN single point, 39 runs (19 atoms, 32 k-points): 15 to 31 s each on 4 vCPUs (AMD EPYC), summing to 13 min.", "r²SCAN single point, 133 runs (38 atoms, 16 k-points): 8 to 23 s each on 16 vCPUs, summing to 31 min.", "r²SCAN DFPT permittivity and Born charges with their ground state (19 atoms, 32 k-points, further k-points of its own for the field's response): 15 s on 16 vCPUs (AMD EPYC).", "phonopy, phonon spectrum and thermal properties from given force constants (19 atoms): 9 s on 4 vCPUs (AMD EPYC).", "phonopy, phonon density of states from given force constants (19 atoms): 5 s on 4 vCPUs (AMD EPYC).", "phonopy, phonon dispersion from given force constants (19 atoms): 2 s on 4 vCPUs (AMD EPYC).", "Together these used 9.3 vCPU-hours."]}}